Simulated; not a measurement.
{"formula": "Th2Se5", "space_group": "Pbcn", "property": "point defect", "of": {"defect": "O on Se's site", "site": ["Se", "4c", 0, 0.7496, 0.25]}, "method": {"name": "HSE06 supercell at one k-point, with the atoms held where r²SCAN left them after a search in PBEsol, and corrected for its size", "program": "VASP 6.6.1, with our DFT code for the band gap and the permittivities, and pydefect 0.10.1 for the correction"}, "notes": ["An electron that might trap itself beside it wasn't sought. Only the nearest neighbours are listed, so longer bonds may be left out."], "caution": "Some of these results are doubtful; see the notes after them.", "values": {"host_band_gap_eV": 1.36, "stable_charges": [0], "transition_levels": []}, "structure": {"cell": {"a": 8.029, "b": 10.722, "c": 8.041}, "sites": [["Th", "8d", 0.262, 0.1471, -0.0129], ["Se", "4c", 0, 0.7496, 0.25], ["Se", "8d", 0.11, 0.1021, 0.3596], ["Se", "8d", 0.1325, 0.3927, 0.1162]], "relaxed_in": "r²SCAN", "starting_structure": "a measured one from the Crystallography Open Database"}, "ground_state": {"method": "r²SCAN", "program": "our DFT code", "energy_above_hull_meV_per_atom": 0, "magnetic_order": "none"}, "notes_on_the_results": {"notes": ["Charges from +2 to −4 were calculated, in a supercell of 56 atoms whose images lie 11.4 Å apart. There, at one mean-value k-point, away from Γ, VASP relaxed 29 defect structures with PBEsol, and then, with r²SCAN, the best at each charge that the defect held. A relaxation stops, often at its first step in the second functional, once it is predicted to gain under 4 meV more in the first or 8 meV in the second, and that gain is counted. One that runs out of steps may have up to 50 meV left. The size correction (after Kumagai and Oba) uses a static permittivity of 19 to 90 by axis. Of three sites it is on the one that is lowest at a charge of 0, by 0.26 and 0.26 eV in PBEsol. Its other charges were started only there, and on another site its levels may differ.", "VASP then ran HSE06 on four of the defect's structures and on the perfect cell, with the atoms held. Those are the states that were stable in r²SCAN or might become so, and the hybrid hasn't tested any other charge. The valence-band top is the perfect cell's highest level, moved by r²SCAN's step from its k-point to the true top, and the gap of 1.4 eV is HSE06's by our DFT code. These values leave out spin–orbit coupling, which narrows the ground state's gap by 0.03 eV.", "The defect is neutral at every Fermi level, with no level found in the gap. No positive state was found to be stable in the gap. No negative state was found to be stable in the gap (though the crossing (0/−2) lies only 0.03 eV inside the conduction band).", "Counting from the valence-band top, the study from r²SCAN's energies, in the same gap, has (0/−2) unsettled at 1.25 eV.", "At a charge of 0, it has 2 Th at 2.20 Å and 5 Se at 3.08 to 3.72 Å, where Se had 4 Th at 3.05 Å and 8 Se at 3.48 to 3.63 Å (of which 2 Th are now 3.86 Å away and 3 Se are now 3.71 to 4.14 Å away), and lies 0.8 Å off the site.", "Much of the conduction-band bottom lies on Th, whose 5f levels r²SCAN misplaces, so the defect's levels are less sure than usual.", "The remaining notes are on the crystal's structure and ground state.", "At its size, the gap in r²SCAN is typically 20 to 40% too narrow, by our tests, and can be under half the real one."], "on_the_method": {"known_error": "This sort of defect wasn't checked systematically, but donors' levels deeper than 0.1 eV were 0.3 eV from measured ones on average, and anion vacancies' 0.5 eV."}}, "run_times": {"this_property": ["Our DFT code, r²SCAN single point (28 atoms, 3×3×3 k-mesh): 20 s on 4 vCPUs (Intel Xeon).", "Our DFT code, r²SCAN single point (28 atoms, 72 k-points): 17 s on 16 vCPUs (AMD EPYC).", "Our DFT code, HSE06 single point with band energies (28 atoms, 24 k-points, bands at 4 k-points): 80 min on 32 vCPUs (Intel Xeon).", "Our DFT code, r²SCAN single point with band energies (28 atoms, 36 k-points, bands at 4 k-points): 14 s on 16 vCPUs (AMD EPYC).", "Our DFT code, r²SCAN DFPT Γ-point phonons, permittivity and Born charges with their ground state (28 atoms, 36 k-points, 800-point k-mesh for the field's response in a reduced basis): 44 min on 32 vCPUs (Intel Xeon).", "pydefect, finite-size charge corrections, 35 runs: 2 to 5 s each on 4 vCPUs, summing to 96 s.", "Its runs, timed or not, include those on the perfect crystal, and the semilocal search for the defect's structures."]}}